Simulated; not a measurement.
{"formula": "TaV4Fe5", "space_group": "P4/mmm", "property": "orbital make-up of the electronic states", "method": {"name": "r²SCAN, with Löwdin's projections of the states", "program": "our DFT code", "known_error": "In our tests on 61 crystals, our DFT code and VASP agreed within 0.05 eV on a centre and 1 point on a share nine times in ten, but another choice of orbitals often changes a share by 10 to 60% of itself, and typically moves a centre by 0.1 eV, or by 0.3 for an early metal's d and 0.7 for a metal's p."}, "notes": ["Our DFT code projects the states on free atoms' orbitals, made orthogonal by Löwdin's method, and our own script averages over energy, so counts and shares are approximate.", "A shell's centre is the mean energy of the middle 80% of its filled states, over all its element's atoms, and its marks are the means around their 10% and 90% points. Its count includes its share of the bonds, so a formally empty shell has one too.", "Energies are from the Fermi level, and states are counted down to −12 eV, or −17 for Ta 5d and V 3d. A shell may have gaps between its marks, so its centre is a mean and needn't be a level. Weight in a distant band can pull a mark far out, and the centre too.", "Densities of states are of both spins, and are converged to about 5%, except beside narrow peaks and in dips. Those at the Fermi level are averaged over about 0.1 eV, so beside a steep edge they take in its tail.", "The rest of the states lies in shells that aren't named, such as most elements' outer s, or in no orbital, as between the atoms. Most metals' empty p shells aren't projected on, so their neighbours' counts and shares take in part of that weight.", "These states are calculated without spin–orbit coupling, which would split Ta 5d.", "The remaining notes are on the crystal's structure and ground state.", "r²SCAN puts the magnetic metals Cr, Fe and Co too low in energy beside many of their compounds, so one that has been made can seem unstable, most of all where that element is among its competing phases.", "r²SCAN can give a metal moments that are too large, or that the real one lacks, and can choose the wrong order."], "values": {"filled_shells": {"Ta 5d": {"electrons_per_atom": 4.1, "centre_eV": -2.6, "lower_mark_eV": -4.8, "upper_mark_eV": -0.5}, "V 3d": {"electrons_per_atom": 3.9, "centre_eV": -2.37, "lower_mark_eV": -4.3, "upper_mark_eV": -0.7}, "Fe 3d": {"electrons_per_atom": 6.7, "centre_eV": -2.85, "lower_mark_eV": -4.4, "upper_mark_eV": -1.1}}, "states_at_the_fermi_level_per_eV_per_atom": 0.76, "mean_states_per_eV_per_atom_in_ranges_from_the_fermi_level": {"−1.5 to 0 eV": 0.86, "−0.3 to 0 eV": 0.76, "0 to 0.3 eV": 0.8, "0 to 1.5 eV": 1.28}, "shares_at_the_fermi_level_percent": {"V 3d": 40, "Fe 3d": 37, "Ta 5d": 9, "the rest": 14}, "states_at_the_fermi_level_per_eV_per_atom_of_its_element": {"Ta 5d": 0.71, "V 3d": 0.76, "Fe 3d": 0.56}}, "structure": {"cell": {"a": 2.947, "c": 14.966}, "sites": [["Ta", "1a", 0, 0, 0], ["V", "2g", 0, 0, 0.2056], ["V", "2g", 0, 0, 0.4019], ["Fe", "1d", 0.5, 0.5, 0.5], ["Fe", "2h", 0.5, 0.5, 0.1132], ["Fe", "2h", 0.5, 0.5, 0.3045]], "relaxed_in": "r²SCAN", "starting_structure": "a calculated one from the Alexandria database"}, "ground_state": {"method": "r²SCAN", "program": "our DFT code", "energy_above_hull_meV_per_atom": 87, "magnetic_order": "ferrimagnetic"}, "notes_on_the_results": {"notes": ["Within 1.5 eV of the Fermi level the density of states, per eV and atom and averaged over about 0.1 eV, is highest (1.77) at the upper end of that range. Within 1.5 eV of the Fermi level it is lowest (0.57) at −0.40 eV."]}, "run_times": {"this_property": ["Our DFT code, r²SCAN single point with density of states (10 atoms, 432 k-points, 2,420-point k-mesh for the density of states, spin-polarised): 52 s on 16 vCPUs (AMD EPYC)."]}}